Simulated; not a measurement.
{"formula": "Cu2Br13", "space_group": "P-1", "property": "magnetic ground state among collinear orders", "method": {"name": "r²SCAN+rVV10", "program": "dft", "known_error": "On insulators without a U in our tests, it told rightly whether a magnet has a net moment or is an antiferromagnet in 124 of 135, missed measured ordered moments by 0.4 μB on average, and gave an order to 9 of 22 that really have none. Its competing phases and elements may have used any of our builds. Put on one zero, their energies agreed within 0.13 meV per atom in nine of ten, but about one magnetic run in fifty ended in another state."}, "notes": ["The moments are spins alone, and a site's is that within a sphere whose radius is about 0.4 of its atom's shortest bond.", "A label such as Br2 counts that element's sites, in the structure's order."], "caution": "Some of these results are doubtful; see the notes after them.", "structure": {"cell": {"a": 8.097, "b": 7.576, "c": 7.872, "alpha": 100.2, "beta": 94.54, "gamma": 103.5}, "sites": [["Cu", "2i", 0.3237, 0.951, 0.3566], ["Br", "1a", 0, 0, 0], ["Br", "2i", 0.113, 0.113, 0.3229], ["Br", "2i", 0.1109, 0.4567, 0.7198], ["Br", "2i", 0.1933, 0.6256, 0.2483], ["Br", "2i", 0.4465, 0.5656, 0.6921], ["Br", "2i", 0.3877, 0.0375, 0.6853], ["Br", "2i", 0.5349, 0.7501, -0.0147]], "relaxed_in": "r²SCAN+rVV10", "starting_structure": "a calculated one from the Alexandria database"}, "values": {"magnetic_order": "antiferromagnetic", "kind_of_order_is_decided_in_this_method": false, "net_moment_μB_per_formula_unit": 0.0, "site_moments_μB": {"Cu": [0.28, -0.28], "Br2": [0.04, -0.04], "Br4": [0.04, -0.04], "Br6": [0.06, -0.06]}, "list_of_orders": [{"order": "the ground state's order (spins opposed in none of the Cu–Cu pairs at 3.35 Å, none at 6.02 Å, none at 6.58 Å and all at 7.58 Å)", "energy_meV_per_magnetic_atom": -1.0}, {"order": "spins opposed in none of the Cu–Cu pairs at 3.35 Å, all at 6.02 Å, none at 6.58 Å and all at 7.58 Å", "energy_meV_per_magnetic_atom": -0.3}, {"order": "spins opposed in none of the Cu–Cu pairs at 3.35 Å, all at 6.02 Å, all at 6.58 Å and all at 7.58 Å", "energy_meV_per_magnetic_atom": -0.3}, {"order": "spins opposed in none of the Cu–Cu pairs at 3.35 Å, none at 6.02 Å, all at 6.58 Å and all at 7.58 Å", "energy_meV_per_magnetic_atom": -0.2}, {"order": "parallel spins", "energy_meV_per_magnetic_atom": 0}, {"order": "spins opposed in all of the Cu–Cu pairs at 3.35 Å, all at 6.02 Å, none at 6.58 Å and none at 7.58 Å", "energy_meV_per_magnetic_atom": 29}]}, "ground_state": {"method": "r²SCAN+rVV10", "program": "dft", "energy_above_hull_meV_per_atom": 71}, "notes_on_the_results": {"notes": ["By their coarse meshes of k-points, the list's energies can be several meV off.", "The crystal's relaxation moved far from the starting structure.", "The magnetic order is undecided, since the lowest states are too close to rank with confidence. One of them has a net moment of 1.0 μB per formula unit, and the values are for another. Spins are parallel out to 6.58 Å, and opposed in all of the Cu–Cu pairs at 7.58 Å and in none at 7.63 Å. The spins form (0 1 −2) layers 1.8 to 1.9 Å apart, two up and two down.", "This is the lowest state found from 23 collinear starts. The list's distances and energies, per Cu, are from rougher runs with fewer k-points, on the structure relaxed from parallel spins. With the full k-points, and relaxed only where that promised a gain, this state lies 1.0 meV per Cu below parallel spins. Relaxing this order promised next to no gain, so its structure is the one to which the parallel start relaxed. The list leaves out further states, from +0.6 up.", "In r²SCAN+rVV10, a gap as narrow as this crystal's is often half the real one, or less."]}}